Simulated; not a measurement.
{"formula": "LuFePoO6", "space_group": "P-31c", "property": "refractive index and optical absorption", "method": {"name": "r²SCAN+U by independent particles, moved to HSE06's gap, without excitons, local fields, phonons or spin–orbit coupling", "program": "dft", "known_error": "We have no test on magnets, and in our tests on 54 other crystals with direct gaps over 1.2 eV, it missed the refractive index measured below the gap by 3% on average."}, "notes": ["In a magnet one shift for all transitions is crude, and those within an ion's own shell, which colour many such crystals, are missing. If p, d or f levels of Po form a band edge, spin–orbit coupling mixes them, which can brighten a weak or forbidden transition, though not one that parity forbids.", "r²SCAN puts lutetium's filled 4f level too high, so it may form the valence top here or mix into it, where a real crystal's doesn't.", "The onsets share the error of HSE06's gap. In our tests on 44 magnetic insulators of 3d metals, HSE06 missed the measured gap, mostly an edge of absorption, by 0.7 eV on average, and was usually too wide.", "The remaining notes are on the crystal's structure and ground state.", "Nearly all the compounds of Po from which the hull is built are copies of like elements' compounds, so a missing competing phase is likelier than usual.", "In our tests on oxides, the gap in r²SCAN with a U missed measured ones by 0.5 eV on average, and was about as often too wide as too narrow.", "r²SCAN+U can choose the wrong magnetic order, or give one to a crystal that really has none."], "caution": "Some of these results are doubtful; see the notes after them.", "structure": {"cell": {"a": 5.266, "c": 9.554}, "sites": [["Lu", "2b", 0, 0, 0], ["Fe", "2c", "1/3", "2/3", 0.25], ["Po", "2d", "2/3", "1/3", 0.25], ["O", "12i", -0.0021, 0.3506, 0.6342]], "relaxed_in": "r²SCAN+U (U = 2.5 eV on Fe)", "starting_structure": "a guess, made by putting other elements into another crystal's structure, with its cell estimated from like compounds, by learned potentials and a fit to DFT's volumes"}, "values": {"refractive_index_at_long_wavelengths": 2.15, "electronic_permittivity": 4.63, "refractive_index_at_589_nm": 2.26, "refractive_index_at_589_nm_by_polarisation": {"across c": 2.3, "along c": 2.17}, "birefringence_at_long_wavelengths": 0.119, "birefringence_at_589_nm": 0.132, "abbe_number": 12, "onset_of_direct_absorption_at_1_per_μm_eV": 3.01, "onset_above_band_gap_eV": 0.3, "onset_of_direct_absorption_at_10_per_μm_eV": 3.25, "direct_absorption_at_589_nm_per_μm": 0, "efficiency_of_an_ideal_solar_cell_0.5_μm_thick_by_direct_absorption_percent": 4.4}, "ground_state": {"method": "r²SCAN+U", "program": "dft", "energy_above_hull_meV_per_atom": 70, "magnetic_order": "antiferromagnetic"}, "notes_on_the_results": {"notes": ["Every transition is moved up by 1.07 eV, which makes the least direct gap 2.81 eV, as in HSE06. The band gap in HSE06 is 2.71 eV, and without phonons nothing is absorbed between the two.", "The transition across r²SCAN+U's least direct gap is forbidden or nearly so: its Kane energy 2|p|²/m is under 0.01 eV. The first transition at that point whose mean Kane energy is 1 eV or more lies 0.73 eV higher.", "The polarisations' onsets lie close together: their spread, from where one reaches 1 per μm to where all do, is 0.04 eV.", "Up to 10 eV, the mean ε₂, smoothed by 0.1 eV, has peaks of 3.4 at 4.3 eV, 3.3 at 5.5 eV, 4.9 at 8.0 eV and 5.5 at 9.5 eV.", "Sunlight (AM1.5G) offers 3.9 mA/cm² above the band gap of 2.71 eV, of which a film 500 nm thick on a mirror, with no reflection at its front, absorbs 2.0 by direct transitions. With only the radiative loss of a perfect absorber with that gap, a film's efficiency would be 4.4%.", "The order of its spins splits polarisations that the given structure makes alike, so the spread of the onsets is unsure, and the birefringence may owe something to that order."]}, "run_times": {"this_property": ["HSE06 single point with band energies (36 atoms, 16 k-points, bands at 6 k-points, spin-polarised): 3.1 min on 32 vCPUs (Intel Xeon).", "r²SCAN+U single point with independent-particle optics, 2 runs (36 atoms, 96 k-points, spin-polarised): 54 s (1 k-point for the optics, 90 empty bands) and 2.0 h (142 empty bands, k·p interpolation between the k-points) on 16 vCPUs.", "Together these used 34 vCPU-hours."]}}